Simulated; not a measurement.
{"formula": "GaAl3P4", "space_group": "P-43m", "property": "band gap's change with temperature", "method": {"name": "the non-adiabatic theory of Allen, Heine and Cardona, with r²SCAN's electrons and harmonic phonons from displaced atoms in a supercell, and a learned potential's thermal expansion", "program": "VASP 6.6.1, with our DFT code for the Born charges, the electronic permittivity and the expansion's effect on the gap; UPET 0.3.1 for the learned potentials; phonopy 4.13.0 to test the phonons; and our own scripts for the force constants, the longest polar waves, Fröhlich's estimate and the expansion", "known_error": "In our tests on tetrahedral group IV, III–V and II–VI semiconductors, 12 slopes near 300 K were typically 12% off measurement, mostly too gentle, and 15 zero-point shifts 40% off (most against the values in Miglio et al., arXiv:2011.12765), mostly too large in size, but other crystals may err far more: in LiH the method missed nearly all of the gap's measured fall from 0 to 300 K."}, "notes": ["Each shift, and each change of the cell, is from the static crystal, whose atoms are at rest. A band edge's shift is positive upward in energy. The edges' wave vectors are the ground state's, and a real or warm crystal may order its valleys otherwise. Excitons, spin–orbit coupling and the phonons' anharmonicity are left out.", "The thermal expansion is by the quasi-harmonic approximation to first order, in the learned potential PET-OMAD, on a structure that the potential relaxed and DFT didn't. Its strains are put on the cell that is given, and DFT gives their effect on the gap.", "Such potentials' expansions are typically 10 to 20% off measurement, and sometimes far more.", "The phonons were calculated in one supercell, of 64 atoms and with one wave vector for its electrons, and interpolated to a mesh of 14×14×14, with a correction for longer polar waves.", "The interpolation has the atoms' dipoles but not their quadrupoles, which overstates the piezoelectric coupling to sound, and can steepen the gap's fall by a few hundredths of a meV/K.", "Fröhlich's binding, αħω, is what the field of the polar phonons alone would give a carrier at its band edge, and is only for comparison. Its mass is the square of the mean of √m over directions and over the edge's bands, a polar phonon's energy from the edge.", "A band edge's k is in the reciprocal vectors of the cell that is given.", "The gap at 300 K is the ground state's gap plus the shift, so it has that gap's error.", "The remaining notes are on the crystal's structure and ground state.", "The gap in r²SCAN is typically 20 to 30% too narrow, by our tests."], "caution": "Some of these results are doubtful; see the notes after them.", "structure": {"cell": {"a": 5.474}, "sites": [["Ga", "1a", 0, 0, 0], ["Al", "3c", 0, 0.5, 0.5], ["P", "4e", 0.2502, 0.2502, 0.2502]], "relaxed_in": "r²SCAN", "starting_structure": "an ordered model of a disordered alloy, made by putting other elements into a structure from the Materials Project or the Crystallography Open Database and relaxing it with the learned potential PET-OMat"}, "values": {"slope_at_300_K_meV_per_K": -0.32, "zero_point_shift_meV": -86, "shift_at_300_K_meV": -144, "change_from_0_to_300_K_meV": -58, "band_gap_at_300_K_in_r²SCAN_eV": 1.79, "by_vibrations_at_a_fixed_lattice": {"slope_at_300_K_meV_per_K": -0.33, "zero_point_shift_meV": -93, "shift_at_300_K_meV": -153}, "by_thermal_expansion": {"slope_at_300_K_meV_per_K": 0.01, "zero_point_shift_meV": 7, "shift_at_300_K_meV": 8}, "valence_edge_at_a_fixed_lattice": {"at": "Γ", "slope_at_300_K_meV_per_K": 0.18, "zero_point_shift_meV": 51, "shift_at_300_K_meV": 85}, "conduction_edge_at_a_fixed_lattice": {"at": "a point near k = (0.07, 0, 0)", "slope_at_300_K_meV_per_K": -0.15, "zero_point_shift_meV": -41, "shift_at_300_K_meV": -67}, "frohlich_coupling": {"hole": 0.35, "electron": 0.34}, "frohlich_binding_meV": {"hole": 20, "electron": 20}, "frohlich_mass_m_e": {"hole": 0.68, "electron": 0.64}, "mean_electronic_permittivity": 7.8, "mean_static_permittivity": 10.0, "mean_polar_phonon_meV": 58, "mean_phonon_meV": 37, "rms_displacement_along_one_axis_pm": {"Al": {"0 K": 5.1, "300 K": 8.2}, "P": {"0 K": 4.7, "300 K": 7.8}, "Ga": {"0 K": 4.2, "300 K": 8.3}}, "volume_change_in_a_learned_potential_percent": {"0 K": 0.5, "300 K": 0.59}}, "ground_state": {"method": "r²SCAN", "program": "our DFT code", "energy_above_hull_meV_per_atom": 3, "band_gap_eV": 1.94, "magnetic_order": "none"}, "notes_on_the_results": {"notes": ["A second learned potential, PET-MAD, gives its own expansion, likewise of a structure that it relaxed, which moves the gap by +8 meV at 0 K and +11 meV at 300 K, with a slope of +0.022 meV/K.", "Halving that mesh moves the shifts at 0 and 300 K by 6 and 2 meV, and the slope by 0.03 meV/K.", "The conduction edge's shift was taken 0.08 Å⁻¹ from it, at the nearest point that the sums' meshes hold, which makes it less sure.", "In VASP's runs for the vibrations, the gap between the wave vectors of the ground state's edges is 1.95 eV before any shift."]}, "run_times": {"this_property": ["Our DFT code, r²SCAN single point, 8 runs (8 atoms): from 5 s (5×5×5 k-mesh) to 7 s (256 k-points) on 4 vCPUs (AMD EPYC), summing to 49 s.", "Our DFT code, r²SCAN DFPT permittivity and Born charges with their ground state (8 atoms, 5×5×5 k-mesh, 5×5×5 k-mesh for the density and further k-points of its own for the field's response): 14 s on 4 vCPUs (AMD EPYC).", "The learned potential PET-OMAD, relaxation, and quasi-harmonic phonons in supercells (8-atom unit cell): 55 s on 4 vCPUs (AMD EPYC).", "Our DFT code, r²SCAN single point with band energies, 8 runs (8 atoms, 54 k-points): from 5 s (bands at 1 k-point) to 8 s (bands at 19 k-points) on 4 vCPUs (AMD EPYC), summing to 52 s.", "The learned potential PET-MAD, relaxation, and quasi-harmonic phonons in supercells (8-atom unit cell): 71 s on 4 vCPUs (AMD EPYC)."]}}